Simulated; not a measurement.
{"formula": "Tl4SrU3O12", "space_group": "Im-3m", "property": "refractive index and optical absorption", "method": {"name": "r²SCAN by independent particles, moved to HSE06's gap, without excitons, local fields, phonons or spin–orbit coupling", "program": "dft", "known_error": "In our tests on 54 crystals with direct gaps over 1.2 eV, it missed the refractive index measured below the gap by 3% on average, while Abbe numbers were about a quarter too high, and absorption near the edge was often only half the measured."}, "notes": ["The onsets share the error of HSE06's gap. In our three tests on gaps that end in an empty f level, HSE06 without spin–orbit coupling lay 0 to 1.1 eV above the measured optical gap.", "The remaining notes are on the crystal's structure and ground state.", "Where empty 5f levels set the gap, that in r²SCAN can be far narrower than a hybrid functional's, and we haven't tested it against measurement.", "With spin–orbit coupling a gap in r²SCAN is usually too narrow, so it needn't be nearer the real one than the gap without."], "caution": "Some of these results are doubtful; see the notes after them.", "values": {"refractive_index_at_long_wavelengths": 2.23, "electronic_permittivity": 4.96, "refractive_index_at_589_nm": 2.31, "abbe_number": 19, "onset_of_direct_absorption_at_1_per_μm_eV": 3.59, "onset_above_band_gap_eV": 0.33, "onset_of_direct_absorption_at_10_per_μm_eV": 4.02, "direct_absorption_at_589_nm_per_μm": 0, "efficiency_of_an_ideal_solar_cell_0.5_μm_thick_by_direct_absorption_percent": 0.9}, "structure": {"cell": {"a": 8.762}, "sites": [["Tl", "8c", 0.25, 0.25, 0.25], ["Sr", "2a", 0, 0, 0], ["U", "6b", 0, 0.5, 0.5], ["O", "12d", 0.25, 0, 0.5], ["O", "12e", 0.2801, 0, 0]], "relaxed_in": "r²SCAN", "starting_structure": "a calculated one from the Alexandria database"}, "ground_state": {"method": "r²SCAN", "program": "dft", "energy_above_hull_meV_per_atom": 7, "magnetic_order": "none"}, "notes_on_the_results": {"notes": ["Every transition is moved up by 1.37 eV, which makes the least direct gap 3.49 eV, as in HSE06. The band gap in HSE06 is 3.26 eV, and without phonons nothing is absorbed between the two. The calculated cell is nearly 4 copies of a smaller one, whose bands it folds together, so the least direct gap here may be an indirect gap of that smaller cell.", "The transition across r²SCAN's least direct gap, at H in this cell's folded zone, is forbidden or nearly so: its Kane energy 2|p|²/m is under 0.01 eV. The first transition at that point whose mean Kane energy is 1 eV or more lies 0.93 eV higher.", "Up to 10 eV, the mean ε₂, smoothed by 0.1 eV, has peaks of 4.2 at 4.5 eV, 7.5 at 7.0 eV and 7.5 at 8.1 eV.", "With an empty 5f shell, the real absorption can begin far under HSE06's gap. UO₃'s begins about 1 eV under it (Wei et al., Chem. Sci. 16, 6744, 2025), and uranyl salts absorb from 2.5 eV (Skrodzki et al., Sci. Rep. 8, 11629, 2018), though our HSE06 gives UO₂F₂ a gap of 5.0 eV. If p, d or f levels of Tl and uranium form a band edge, spin–orbit coupling mixes them, which can brighten a weak or forbidden transition, though not one that parity forbids. r²SCAN misplaces the f levels of uranium, so the transitions from or to them are unreliable.", "Spin–orbit coupling, which is left out, narrows the band gap by 0.41 eV, and may move the onsets by as much. A solar cell's efficiency could be far from this one."]}, "run_times": {"this_property": ["HSE06 single point with band energies (20 atoms, 3×3×3 k-mesh, bands at 3 k-points): 64 s on 16 vCPUs (Intel Xeon).", "r²SCAN single point with independent-particle optics (20 atoms, 4×4×4 k-mesh, 197 bands, k·p interpolation between the k-points): 95 s on 4 vCPUs (Intel Xeon).", "r²SCAN single point with independent-particle optics (20 atoms, 4×4×4 k-mesh, 1 k-point for the optics, 72 empty bands): 29 s on 4 vCPUs (Intel Xeon).", "Together these used 25 vCPU-minutes."]}}